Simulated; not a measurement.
{"film": "amorphous In–Ga–Zn oxide (In:Ga:Zn = 1:1:2)", "defect": "an oxygen vacancy", "method": "Plane-wave PAW DFT in VASP 6.6.1, with the potentials In_d, Ga_d_GW, Zn, O and H, at 450 eV, in a periodic amorphous cell of about 72 metal atoms, made self-consistent at the one k-point (¼, ¼, ¼). Each run begins with a rough one in PBEsol, which in a charged cell gives a BRMIX warning, as it starts from neutral atoms. Every run is a single point at a structure that r²SCAN relaxed in our DFT code, in a cell that a learned potential had quenched. A defect's structure is a minimum from a search about one site. It needn't be the lowest there, nor its charge the stable one. The cell has one defect for about 100 O, and a uniform background cancels any charge. Its O are matched to the perfect film's by the least movement, which also names any vacant site, and a distance from the defect is from the nearest of that site and its H. r²SCAN and LAK are meta-GGAs, and HSE06 is a screened hybrid. A shift is a core electron's binding energy, as XPS sees it, less its element's mean in the perfect cell. An initial-state shift has no hole, and is that of the depth of r²SCAN's 1s level, for the metals too. A shift with the hole comes from the cost in total energy of taking an electron from one atom's O 1s, In 3d, Ga 2p or Zn 2p shell and out of the cell, while the valence electrons relax, without spin, and the atoms and the other core electrons are held. That cost less the 1s level's depth is set against its mean over eight O, or two atoms of that metal, drawn at random from the perfect cell, and the difference is added to the initial-state shift. A defect's cell is aligned with the perfect one on the levels of the half of the atoms that lie furthest from the defect. The atoms described are any hydroxyl's O, the nearest metal to any H on metal and, where electrons are trapped, the nearby metal or pair of metals whose spheres gain most s electrons in r²SCAN. Beside an H, those must also match the metals that hold the electrons in our DFT code. If that leaves no O or no metal, the most changed one is added, which is that within 4 Å whose 1s level the defect moves most, up or down. In, Ga and Zn count as bonded to O within 2.65, 2.35 and 2.5 Å, and to H within 2.45, 2.2 and 2.25, and H to O within 1.3.", "film's_making": "The film is modelled by 8 cubic, periodic and stoichiometric cells of 162 atoms, with no surface and no hydrogen of their own. A learned potential cooled each from a melt, at 30 K/ps from 1,900 to 700 K, at no pressure. Most compositions were cooled more slowly, but those like this one then tend to crystallise. r²SCAN relaxed the cells to zero pressure, though a cube keeps a shear stress of about 1 GPa, and aged them: it put a vacancy (neutral, and +2) or a proton at each O, or a hydride beside each metal atom, relaxed, undid that and relaxed again, and kept any form that was over 0.04 eV lower with no O–O or metal–metal bond. A wider search can still find lower ones. A sputtered or ALD film isn't made so, and its structure may differ.", "known_errors": "An initial-state shift can have the wrong sign beside a defect: in our first 450 or so defects, r²SCAN's hole added 0.4 to 1.0 eV at a hydroxyl, and took 0.3 to 1.0 eV from a metal with trapped electrons, 0.2 ± 0.1 from a hydride's metal and 0.1 ± 0.2 from an O beside a vacancy. Beside a charged defect that was alone, with no free carriers, the shifts would be roughly 0.2 eV higher for each positive charge and lower for each negative one, which can be 100% of them, and that isn't added. The few drawn atoms leave the zero of the shifts with a hole unsure by about 0.04 eV, or 8% of a shift of 0.5 eV. In five defects' cells, a cutoff of 600 eV or four k-points moved r²SCAN's shifts by at most 0.01 eV, or 2% of their mean size. Between gases, such shifts were within about 5% of those of PySCF with all electrons, though each metal had only two or three gases. No larger cell was tried, and no second code has repeated a film.", "lab_check": "Against hydroxyls' measured O 1s shifts in eight crystalline hydroxides and oxyhydroxides, r²SCAN's were 14% (0.16 eV) off on average, mostly too small, which passes our bar of 25%. LAK's and HSE06's were 12% off. In amorphous InGaZnO₄, ZnGa₂O₄ and ZnAl₂O₄, seven separations of O 1s from a metal's line, less the same in that metal's own oxide, were 92% (0.23 eV) off in r²SCAN, which misses that bar, though the sources themselves scatter by 0.1 to 0.3 eV. The shifts of metal–metal bonds in GaSe and InSe had the right sign and were 33% too small, but are too few for a test. No shift at a vacancy or a hydride was checked.", "series": "XPS shifts: oxygen vacancies in amorphous In–Ga–Zn oxide (In:Ga:Zn = 1:1:2)", "cell": {"name": "cell 2, site 115", "atoms_with_no_defect": "In18 Ga18 Zn36 O90", "side_Å": 12.79, "film's_density_g/cm³": 5.67}, "charge": "0", "metals_about_the_vacant_site_in_the_perfect_film": "InGaZn2", "atoms_within_4_Å_of_the_defect_or_described_below,_by_their_numbers_in_this_cell,_xyz_in_Å": "the vacant site: 0.00 0.00 0.00; Zn 44: 0.67 1.08 1.02; Zn 42: -0.89 1.24 -0.80; In 12: -0.71 -1.21 1.58; O 139: -1.48 -0.11 -2.07; O 111: 0.66 0.23 2.82; Ga 18: 0.07 -0.85 -2.80; O 88: 0.12 -2.87 0.74; O 119: 1.65 -0.02 -2.52; O 124: 2.43 -1.99 -0.55; O 90: 0.05 2.57 -2.02; O 112: 1.88 2.60 0.82; O 78: -2.75 1.87 -0.27; O 121: -2.23 0.01 2.49; O 117: 0.18 -2.60 -2.35; O 142: -0.79 2.75 2.13; Ga 31: 1.17 -3.44 -0.75; Ga 30: 3.20 -1.60 1.03; O 120: -2.64 -2.48 1.54; Zn 54: -3.38 -0.95 -1.90", "about_this_form": ["In r²SCAN this form's highest filled level lies 0.3 to 0.7 eV under the conduction edge. ", "The film doesn't go back once this defect is undone, so its changes include a lasting rearrangement."], "atoms": [{"line": "O 1s of atom 117", "is": "the most changed O within 4 Å", "neighbours_(and_how_many_O_each_metal_has)": "Ga at 1.80 Å (4 O), Ga at 2.06 Å (6 O), In at 2.11 Å (5 O)", "from_the_defect_Å": 3.51, "in_the_perfect_film": "Ga at 1.80 Å (4 O), Ga at 1.96 Å (6 O), In at 2.09 Å (5 O)", "moved_from_there_Å": 0.38, "initial-state_shift_in_r²SCAN_eV": -0.17, "of_which_the_change_from_the_perfect_film_eV": 0.25, "shift_with_the_hole_eV": {"r²SCAN": -0.14, "LAK": -0.14, "HSE06": -0.16}}, {"line": "Zn 2p of atom 44", "is": "a metal with a share of the trapped electrons", "neighbours": "O at 1.96, 1.99 and 2.48 Å; nearest metal Zn at 2.40 Å", "from_the_defect_Å": 1.63, "in_the_perfect_film": "O at 1.94, 1.97, 2.00 and 2.03 Å; nearest metal Zn at 2.69 Å", "moved_from_there_Å": 0.67, "s_electrons_gained_in_r²SCAN": 0.13, "initial-state_shift_in_r²SCAN_eV": 1.02, "of_which_the_change_from_the_perfect_film_eV": 0.94, "shift_with_the_hole_eV": {"r²SCAN": 0.14, "LAK": 0.12, "HSE06": 0.08}}, {"line": "Zn 2p of atom 42", "is": "a metal with a share of the trapped electrons", "neighbours": "O at 1.95, 2.03 and 2.03 Å; nearest metal Zn at 2.40 Å", "from_the_defect_Å": 1.72, "in_the_perfect_film": "O at 1.93, 1.93, 2.02 and 2.03 Å; nearest metal Ga at 2.71 Å", "moved_from_there_Å": 0.31, "s_electrons_gained_in_r²SCAN": 0.05, "initial-state_shift_in_r²SCAN_eV": 0.34, "of_which_the_change_from_the_perfect_film_eV": 0.39, "shift_with_the_hole_eV": {"r²SCAN": -0.4, "LAK": -0.44, "HSE06": -0.46}}], "other_atoms_within_4_Å": {"columns": "the atom (and its neighbours), its distance from the defect in Å, its initial-state shift in r²SCAN, and the change in that from the perfect film, in eV", "rows": ["In 12 (5 O, was 6 O) 2.12 0.18 0.41", "O 139 (InGaZn2) 2.55 -0.01 0.24", "O 111 (In2Zn2) 2.90 -0.07 0.12", "Ga 18 (4 O) 2.93 -0.02 0.40", "O 88 (In2Ga) 2.96 -0.91 0.16", "O 119 (InGaZn) 3.01 -0.49 0.23", "O 124 (Ga2Zn) 3.19 -0.41 0.07", "O 90 (In2Zn) 3.27 -0.22 0.18", "O 112 (GaZn2, was InGaZn2) 3.31 0.03 -0.07", "O 78 (InZn3) 3.33 0.18 -0.19", "O 121 (In3) 3.34 -0.21 0.07", "O 142 (In2GaZn, was In2Ga) 3.56 0.20 0.09", "Ga 31 (6 O) 3.71 -0.54 0.21", "Ga 30 (4 O) 3.72 -0.04 0.06", "O 120 (In2GaZn) 3.94 0.18 -0.01", "Zn 54 (4 O) 3.99 -0.06 0.19"]}, "initial-state_shifts_in_r²SCAN_of_the_cell's_89_O": {"mean_change_from_the_perfect_film_of_the_12_within_4_Å_eV": 0.09, "greatest_eV": {"here": 0.94, "at_the_same_sites_in_the_perfect_film": 0.83}, "number_over_+0.8_eV": {"here": 1, "at_the_same_sites_in_the_perfect_film": 2}}, "mean_seconds_for_one_hole_on_16_vCPUs,_with_the_last_two_starting_from_r²SCAN's_orbitals": {"the start in PBEsol": 283, "r²SCAN": 505, "LAK": 532, "HSE06": 2589}, "run_times": ["r²SCAN ground state, with core levels and field gradients, in VASP, 2 runs (161 to 162 atoms): 493 to 608 s each on 16 vCPUs (AMD EPYC, Intel Xeon).", "single points with a core hole in r²SCAN, then LAK, then HSE06, in VASP, 3 runs (161 atoms): 3,609 to 4,249 s each on 16 vCPUs (AMD EPYC, Intel Xeon).", "LAK ground state, with core levels and field gradients, in VASP (161 atoms): 1,040 s on 16 vCPUs (AMD EPYC).", "HSE06 ground state, with core levels and field gradients, in VASP (161 atoms): 3,200 s on 16 vCPUs (Intel Xeon)."]}